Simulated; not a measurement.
{"formula": "CuSiO3", "space_group": "R-3", "property": "vacancy", "of": {"defect": "O vacancy", "site": ["O", "18f", 0.0166, 0.7173, 0.4304], "charge": 0}, "method": {"name": "r²SCAN supercell, relaxed in a fixed cell", "program": "dft", "known_error": "In 25 pure metals the vacancy's energy was 0.3 eV from the measured one on average and up to 1.1 eV off, and O's in twelve oxides 0.8 eV and up to 1.9; no alloy or metallic compound was checked, and of magnetic compounds only two oxides, whose O vacancies were 0.3 and 0.9 eV too high."}, "notes": ["It is in an antiferromagnetic supercell of 120 atoms that repeats every 13.3 Å.", "In the compound the chemical potential of O is at most its element's, and wherever it is lower, the vacancy costs less by as much.", "Only the neutral defect was calculated, though in a crystal with a gap a charged one may cost less.", "An element's sites are numbered in the order in which the structure lists them.", "The remaining notes are on the crystal's structure and ground state.", "r²SCAN can choose the wrong magnetic order, or give one to a crystal that really has none."], "caution": "The crystal's structure or ground state is in some doubt; see the notes after the results.", "structure": {"cell": {"a": 14.459, "c": 7.736}, "sites": [["Cu", "18f", 0.0102, 0.4089, 0.4448], ["Si", "18f", 0.0423, 0.825, 0.5372], ["O", "18f", 0.0166, 0.7173, 0.4304], ["O", "18f", 0.0573, 0.5543, 0.375], ["O", "18f", 0.0707, 0.1817, 0.4155]], "relaxed_in": "r²SCAN", "starting_structure": "a measured one from the Crystallography Open Database"}, "values": {"formation_energy_with_its_atom_put_in_its_element_eV": 4.55, "the_same_with_no_atom_moved_eV": 5.07, "element_as": "O₂ molecules", "change_of_net_moment_muB": 0.0}, "ground_state": {"method": "r²SCAN", "program": "dft", "energy_above_hull_meV_per_atom": 50, "magnetic_order": "antiferromagnetic"}, "notes_on_the_results": {"notes": ["Of the sites that DFT relaxed, the cheapest is O1.", "Relaxing moves the nearest atoms: 1 Si by 0.26 Å inwards; 2 Cu by 0.18 Å inwards on average. The distances that shorten by 0.4 Å or more, to under 3.6 Å, are 1 Cu–Si from 3.10 to 2.67 Å and 1 Cu–O from 3.29 to 2.87 Å.", "The crystal's gap in r²SCAN is 1.84 eV, and the vacancy leaves 1.0 electrons in it, about 0.4 eV above the valence band. Its empty levels lie down to about 0.1 eV under the conduction band, and further filled levels lie up to about 0.3 eV above the valence band.", "A learned potential (PET-OMat) gave DFT its first guesses, and found no other low minimum by pushing the atoms around this vacancy. From the undistorted crystal, DFT reached the same energy. Also relaxed: O2, 0.39 eV higher (its largest move is Cu's 0.24 Å, its shortest new contact is Cu–Si at 2.77 Å and its highest filled level lies about 0.5 eV above the valence band). A further site was relaxed only with that potential, which puts O3 higher, though it can misrank them.", "The remaining notes are on the crystal's structure and ground state.", "Without a U, the gap in r²SCAN of a compound with moments on an open d shell can be several times too narrow."]}, "run_times": {"this_property": ["The learned potential PET-OMat, relaxations of a supercell with a vacancy (119 atoms, 3 defect positions): 3.1 min on 16 vCPUs (AMD EPYC).", "r²SCAN relaxation in a fixed cell, 4 runs (4 k-points, spin-polarised): from 89 s (119 atoms, 5 steps) to 93 s (120 atoms, 5 steps) on 16 vCPUs (AMD EPYC), summing to 6.1 min.", "r²SCAN single point, 4 runs (spin-polarised): from 17 s (60 atoms, 16 k-points) to 2.4 min (119 atoms, 4 k-points) on 16 vCPUs, summing to 6.0 min.", "r²SCAN single point (60 atoms, 2×2×2 k-mesh, spin-polarised): 38 s on 4 vCPUs (AMD EPYC 9R45).", "Together these used 4.1 vCPU-hours.", "Its runs, timed or not, include those on the perfect crystal, but not any shared ones behind its element's energy."]}}